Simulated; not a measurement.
{"formula": "C18H16O5", "space_group": "P-1", "property": "effective masses", "method": {"name": "r²SCAN+rVV10 without spin–orbit coupling or phonons, as the bare bands' conductivity masses, averaged over each edge's carriers at 300 K", "program": "The DFT code and BoltzTraP2 26.3.1"}, "notes": ["A carrier's mass is the harmonic mean over directions.", "The distance to the next band is the least at one k-point, among the states within 0.1 eV of the edge.", "A density-of-states mass gives the effective density of states at 300 K, and can lie under the conductivity mass where a band isn't parabolic.", "Values are capped at 50 mₑ. A heavier mass is only rough, and the interpolation's noise can make it far too light.", "Coordinates of k are in the reciprocal axes of the conventional cell.", "The remaining notes are on the crystal's structure and ground state.", "In a crystal of molecules, the gap in r²SCAN+rVV10 was typically 35 to 45% narrower than by G₀W₀ in our tests."], "caution": "Some of these results are doubtful; see the notes after them.", "structure": {"cell": {"a": 8.449, "b": 10.197, "c": 10.064, "alpha": 63.7, "beta": 72.29, "gamma": 65.85}, "sites": [["C", "2i", 0.0073, 0.1958, 0.4429], ["C", "2i", 0.0855, 0.8931, 0.8461], ["C", "2i", 0.1486, 0.0133, 0.807], ["C", "2i", 0.1813, 0.4838, 0.0787], ["C", "2i", 0.1755, 0.7445, 0.936], ["C", "2i", 0.223, 0.5861, 0.4379], ["C", "2i", 0.2519, 0.7241, 0.3967], ["C", "2i", 0.2543, 0.2483, 0.8335], ["C", "2i", 0.3017, 0.9888, 0.8541], ["C", "2i", 0.3257, 0.7183, 0.9869], ["C", "2i", 0.3543, 0.4648, 0.3981], ["C", "2i", 0.3666, 0.1177, 0.8121], ["C", "2i", 0.3888, 0.8397, 0.944], ["C", "2i", 0.4126, 0.7481, 0.308], ["C", "2i", 0.4426, 0.2067, 0.4115], ["C", "2i", 0.449, 0.8938, 0.2515], ["C", "2i", 0.4596, 0.3798, 0.7228], ["C", "2i", 0.4847, 0.52, 0.6824], ["H", "2i", 0.0332, 0.0867, 0.1912], ["H", "2i", 0.0424, 0.709, 0.6577], ["H", "2i", 0.083, 0.0916, 0.4185], ["H", "2i", 0.0893, 0.2269, 0.4818], ["H", "2i", 0.0779, 0.1288, 0.7381], ["H", "2i", 0.1083, 0.4115, 0.0912], ["H", "2i", 0.1034, 0.5653, 0.5071], ["H", "2i", 0.1196, 0.263, 0.8872], ["H", "2i", 0.1671, 0.4944, 0.1857], ["H", "2i", 0.3198, 0.4322, 0.0414], ["H", "2i", 0.3933, 0.6047, 0.0602], ["H", "2i", 0.3838, 0.1153, 0.4619], ["H", "2i", 0.3779, 0.6121, 0.7111], ["H", "2i", 0.438, 0.8308, 0.542], ["H", "2i", 0.4731, 0.236, 0.2904], ["H", "2i", 0.5078, 0.8192, 0.9802], ["O", "2i", 0.108, 0.6309, 0.9692], ["O", "2i", 0.1363, 0.8383, 0.4432], ["O", "2i", 0.2963, 0.3754, 0.7964], ["O", "2i", 0.313, 0.3349, 0.4478], ["O", "2i", 0.3377, 0.0168, 0.2566]], "relaxed_in": "r²SCAN+rVV10", "starting_structure": "a measured one from the Crystallography Open Database"}, "values": {"electron_mass_mₑ": 28, "electron_masses_by_direction_mₑ": {"at 7° from a": 14, "at 6° from [01−1]": 34, "at 12° from [1−1−1]": "over 50"}, "electron_density_of_states_mass_mₑ": 13, "effective_density_of_conduction_states_at_300_K_per_cm3": 1.1e+21, "conduction_bottom_at": "zone-boundary point k = (0, 0, 0.5)", "distance_to_the_next_conduction_band_eV": 0.05, "hole_mass_mₑ": 8.1, "hole_masses_by_direction_mₑ": {"at 3° from [11−1]": 3.0, "at 15° from [1−1−1]": 44, "at 21° from [101]": "over 50"}, "hole_density_of_states_mass_mₑ": 11, "effective_density_of_valence_states_at_300_K_per_cm3": 9.1e+20, "valence_top_at": "near k = (0.31, −0.14, 0.17)", "distance_to_the_next_valence_band_eV": 0.0}, "ground_state": {"method": "r²SCAN+rVV10", "program": "dft", "energy_above_hull_meV_per_atom": 249, "magnetic_order": "none"}, "notes_on_the_results": {"notes": ["Electrons, whose edge lies at the zone-boundary point k = (0, 0, 0.5): 14.4 mₑ at 7° from a, 33.7 at 6° from [01−1] and 120 at 12° from [1−1−1], with a harmonic mean of 27.9. Their density-of-states mass, with all bands and valleys, is 12.7 mₑ. At the edge's own wavevector, the next band lies 0.15 eV higher. Among the states within 0.1 eV of the edge, that vertical distance falls to about 0.05 eV.", "Holes, whose edge lies at a point near k = (0.31, −0.14, 0.17): 2.95 mₑ at 3° from [11−1], 44.3 at 15° from [1−1−1] and 110 at 21° from [101], with a harmonic mean of 8.10. Their density-of-states mass, with all bands and valleys, is 10.9 mₑ. At the edge's own wavevector, the next band lies 0.19 eV lower. Among the states within 0.1 eV of the edge, that vertical distance falls to zero.", "HSE06 puts the valence top at zone-boundary point k = (0.5, 0, 0.5), so the holes' masses may differ from these.", "The remaining notes are on the crystal's structure and ground state.", "Its volume ends 7% smaller than in the measured structure from which it began. The calculation leaves out thermal and zero-point expansion."], "on_the_method": {"known_error": "We have no test on crystals of molecules or on bands as narrow as its electrons' and holes', whose masses depend strongly on the functional, and whose real carriers often hop as small polarons."}}, "run_times": {"this_property": ["r²SCAN+rVV10 single point with band energies, 6 runs (78 atoms, 3×3×3 k-mesh): from 23 s (bands at 2 k-points) to 2.3 min (bands at 320 k-points) on 16 vCPUs, summing to 7.3 min.", "BoltzTraP2, band interpolation and Boltzmann transport (78 atoms, 7 bands, 563 irreducible k-points): 4 s on 4 vCPUs (AMD EPYC).", "Together these used 1.9 vCPU-hours."]}}